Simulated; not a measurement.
{"formula": "BaLaIr4Ge4", "space_group": "P4/mmm", "property": "relaxed structure and formation energy", "method": {"name": "r²SCAN", "program": "our DFT code", "known_error": "On alloys and other crystals with few anions or none in our tests, it missed measured formation enthalpies by 0.05 eV per atom and volumes by 1.5% on average. Its competing phases and elements may have used any of our builds. Put on one zero, their energies agreed within 0.13 meV per atom in nine of ten, but about one magnetic run in fifty ended in another state."}, "notes": ["A learned potential took the relaxation's first steps, and DFT finished it. No distortion of lower symmetry was looked for, except any that an order of spins or orbitals brings, so the crystal may be unstable against one.", "The values with spin–orbit coupling rest on a further run, with no atom moved. All the others leave it out. In our tests on six compounds, our DFT code and VASP differed by 0.01 eV per atom on average in the coupling's effect on the formation energy.", "The hull is built from a list of measured and predicted phases of these elements, in the same method. Most of those were relaxed by a learned potential and then loosely by DFT, which in a few left the potential's cell as it was.", "In our tests the cohesive energies of 22 transition metals missed by 0.4 eV per atom on average, and a compound carries its elements' errors in proportion.", "The states at the Fermi level are averaged over about 0.1 eV.", "A label such as Ge1 counts that element's sites, in the structure's order.", "Our list of phases has no other structure of this formula, so none was compared."], "structure": {"cell": {"a": 4.202, "c": 11.289}, "sites": [["Ba", "1a", 0, 0, 0], ["La", "1d", 0.5, 0.5, 0.5], ["Ir", "4i", 0, 0.5, 0.2668], ["Ge", "2g", 0, 0, 0.3784], ["Ge", "2h", 0.5, 0.5, 0.1505]], "relaxed_in": "r²SCAN", "before_relaxation": {"source": "a calculated one, made by putting other elements into a structure from the Materials Project or the Crystallography Open Database and relaxing it with the learned potential PET-OMat", "space_group": "P4/mmm", "cell": {"a": 4.229, "c": 11.444}, "sites": [["Ba", "1a", 0, 0, 0], ["La", "1d", 0.5, 0.5, 0.5], ["Ir", "4i", 0, 0.5, 0.2701], ["Ge", "2g", 0, 0, 0.3818], ["Ge", "2h", 0.5, 0.5, 0.1537]]}}, "values": {"formation_energy_eV_per_atom": -0.757, "energy_above_hull_meV_per_atom": 28, "cohesive_energy_eV_per_atom": 5.76, "band_gap_eV": 0.0, "states_at_fermi_level_per_eV_per_atom": 0.5, "unenhanced_sommerfeld_coefficient_mJ_per_K2_per_mol_of_atoms": 1.17, "density_g_per_cm3": 11.13, "volume_Å3_per_atom": 19.93, "magnetic_order": "none", "formation_energy_with_spin_orbit_eV_per_atom": -0.739, "band_gap_with_spin_orbit_eV": 0.0, "states_at_fermi_level_with_spin_orbit_per_eV_per_atom": 0.49, "dimensions_of_bonding": 3, "is_polar": false, "nearest_neighbours_Å": {"Ir–Ge": 2.45, "La–Ge": 3.27, "Ba–Ge": 3.42}, "neighbours": {"Ba": "8 Ge at 3.42 Å and 8 Ir at 3.67 Å", "La": "8 Ge at 3.27 Å and 8 Ir at 3.37 Å", "Ir": "4 Ge (2 at 2.45 and 2 at 2.48 Å), 4 Ir at 2.97 Å, 2 La at 3.37 Å and 2 Ba at 3.67 Å", "Ge1": "4 Ir at 2.45 Å, 1 Ge at 2.75 Å and 4 La at 3.27 Å", "Ge2": "4 Ir at 2.48 Å, 1 Ge at 3.40 Å and 4 Ba at 3.42 Å"}, "lowest_mixture_of_other_formulas": [{"formula": "BaIr2Ge2", "space_group": "P2_1/c", "share_of_atoms": 0.5, "formation_energy_eV_per_atom": -0.701, "structure_is_by_analogy": true}, {"formula": "LaIr2Ge2", "space_group": "P4/nmm", "share_of_atoms": 0.5, "formation_energy_eV_per_atom": -0.869, "structure_is_from": "the Materials Project"}], "energy_above_that_mixture_meV_per_atom": 28}, "notes_on_the_results": {"notes": ["The formation energy is relative to bcc Ba, double hcp La, fcc Ir and diamond Ge.", "No lower state came from starting with parallel spins."]}, "run_times": {"relaxation_and_ground_state": ["The learned potential PET-MAD, first guess at the structure, which DFT may not use (10 atoms): 10 s on 4 vCPUs (Intel Xeon).", "Our DFT code, r²SCAN single point, 5 runs (10 atoms): from 11 s (196 k-points, light settings) to 20 s (432 k-points) on 4 vCPUs (AMD EPYC), summing to 86 s.", "Our DFT code, r²SCAN relaxation (10 atoms, 196 k-points, 5 steps): 10 s on 16 vCPUs (AMD EPYC).", "Our DFT code, r²SCAN single point with band energies (10 atoms, 256 k-points, bands at 121 k-points): 14 s on 16 vCPUs (AMD EPYC).", "Our DFT code, r²SCAN single point with density of states (10 atoms, 147 k-points, 1,176-point k-mesh for the density of states): 7 s on 16 vCPUs (AMD EPYC).", "Our DFT code, r²SCAN+SOC single point with density of states (10 atoms, 147 k-points, 1,176-point k-mesh for the density of states): 30 s on 16 vCPUs (AMD EPYC).", "Together these used 23 vCPU-minutes."]}}